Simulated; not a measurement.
{"formula": "Ta2NiPt", "space_group": "P4mm", "property": "orbital make-up of the electronic states", "method": {"name": "r²SCAN, with Löwdin's projections of the states", "program": "our DFT code", "known_error": "In our tests on 61 crystals, our DFT code and VASP agreed within 0.05 eV on a centre and 1 point on a share nine times in ten, but another choice of orbitals often changes a share by 10 to 60% of itself, and typically moves a centre by 0.1 eV, or by 0.3 for an early metal's d and 0.7 for a metal's p."}, "notes": ["Our DFT code projects the states on free atoms' orbitals, made orthogonal by Löwdin's method, and our own script averages over energy, so counts and shares are approximate.", "A shell's centre is the mean energy of the middle 80% of its filled states, over all its element's atoms, and its marks are the means around their 10% and 90% points. Its count includes its share of the bonds, so a formally empty shell has one too.", "Energies are from the Fermi level, and states are counted down to −12 eV, or −17 for Ta 5d. A shell may have gaps between its marks, so its centre is a mean and needn't be a level. Weight in a distant band can pull a mark far out, and the centre too.", "Densities of states are of both spins, and are converged to about 5%, except beside narrow peaks and in dips. Those at the Fermi level are averaged over about 0.1 eV, so beside a steep edge they take in its tail.", "The rest of the states lies in shells that aren't named, such as most elements' outer s, or in no orbital, as between the atoms. Most metals' empty p shells aren't projected on, so their neighbours' counts and shares take in part of that weight.", "These states are calculated without spin–orbit coupling, which would split Pt 5d and Ta 5d."], "values": {"filled_shells": {"Ta 5d": {"electrons_per_atom": 4.0, "centre_eV": -2.89, "lower_mark_eV": -5.6, "upper_mark_eV": -0.8}, "Ni 3d": {"electrons_per_atom": 8.8, "centre_eV": -2.12, "lower_mark_eV": -3.9, "upper_mark_eV": -1.1}, "Pt 5d": {"electrons_per_atom": 8.8, "centre_eV": -4.26, "lower_mark_eV": -5.9, "upper_mark_eV": -1.6}}, "states_at_the_fermi_level_per_eV_per_atom": 0.43, "mean_states_per_eV_per_atom_in_ranges_from_the_fermi_level": {"−1.5 to 0 eV": 0.94, "−0.3 to 0 eV": 0.43, "0 to 0.3 eV": 0.48, "0 to 1.5 eV": 0.67}, "shares_at_the_fermi_level_percent": {"Ta 5d": 48, "Ni 3d": 14, "Pt 5d": 10, "the rest": 28}, "states_at_the_fermi_level_per_eV_per_atom_of_its_element": {"Ta 5d": 0.42, "Ni 3d": 0.24, "Pt 5d": 0.17}}, "structure": {"cell": {"a": 3.233, "c": 5.932}, "sites": [["Ta", "1a", 0, 0, 0], ["Ta", "1b", 0.5, 0.5, 0.3032], ["Ni", "1a", 0, 0, 0.5078], ["Pt", "1b", 0.5, 0.5, 0.7609]], "relaxed_in": "r²SCAN", "starting_structure": "a calculated one from the Alexandria database"}, "ground_state": {"method": "r²SCAN", "program": "our DFT code", "energy_above_hull_meV_per_atom": 24, "magnetic_order": "none"}, "notes_on_the_results": {"notes": ["Within 1.5 eV of the Fermi level the density of states, per eV and atom and averaged over about 0.1 eV, is highest (2.00) at −1.45 eV. It stays above half of that from −2.93 to −0.93 eV, which reaches beyond those 1.5 eV. Within 1.5 eV of the Fermi level it is lowest (0.42) at −0.25 eV."]}, "run_times": {"this_property": ["Our DFT code, r²SCAN single point with density of states (4 atoms, 726 k-points, 4,400-point k-mesh for the density of states): 28 s on 4 vCPUs (AMD EPYC)."]}}